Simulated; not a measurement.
{"formula": "KBi2CuS4", "space_group": "Cmc2_1", "property": "point defect", "of": {"defect": "Cu on K's site"}, "method": {"name": "r²SCAN supercell at one k-point, searched from several starting structures in PBEsol, corrected for its size, and set against HSE06's band edges", "program": "VASP 6.6.1, with our DFT code for the band edges and the permittivity, and pydefect 0.10.1 for the correction"}, "notes": ["Charges from +4 to −2 were calculated, in a supercell of 80 atoms whose images lie 12.2 Å apart. There, at one mean-value k-point, away from Γ, VASP relaxed 23 defect structures with PBEsol, and then, with r²SCAN, the best at each charge that the defect held. A relaxation stops, often at its first step in the second functional, once it is predicted to gain under 4 meV more in the first or 8 meV in the second, and that gain is counted. One that runs out of steps may have up to 50 meV left. The size correction (after Kumagai and Oba) uses a static permittivity of 30 to over 200 by axis.", "The band edges are HSE06's, by our DFT code, 1.5 eV apart. Aligned by the mean electrostatic potential, HSE06's valence-band top lies 0.61 eV below r²SCAN's, and its conduction-band bottom 0.01 eV above r²SCAN's, whose gap is 0.87 eV with the supercell's settings. These values leave out spin–orbit coupling, which narrows the ground state's gap by 0.58 eV. Unless it is said below, a deep level stays put while those edges move, so its depth changes by that edge's shift.", "An electron that might trap itself beside it wasn't sought. Only the nearest neighbours are listed, so longer bonds may be left out.", "The remaining notes are on the crystal's structure and ground state.", "The ground state's two gaps alone don't show whether spin–orbit coupling has inverted the bands.", "r²SCAN puts Cu's and Ag's filled d levels too high, so such a compound's gap is typically 0.6 to 1.1 eV too narrow, and can close.", "With spin–orbit coupling a gap in r²SCAN is usually too narrow, unless the bands are inverted, so it needn't be nearer the real one than the gap without."], "caution": "Some of these results are doubtful; see the notes after them.", "values": {"stable_charges": null, "transition_levels": null, "formation_energy_with_fermi_level_at_valence_band_top_eV": null, "formation_energy_with_fermi_level_in_mid_gap_eV": null}, "structure": {"cell": {"a": 4.022, "b": 13.821, "c": 14.33}, "sites": [["K", "4a", 0, 0.1112, 0], ["Bi", "4a", 0, 0.3493, 0.2098], ["Bi", "4a", 0, 0.3817, 0.827], ["Cu", "4a", 0, 0.1486, 0.5262], ["S", "4a", 0, 0.0158, 0.78], ["S", "4a", 0, 0.2546, 0.373], ["S", "4a", 0, 0.2671, 0.6431], ["S", "4a", 0, 0.4289, 0.0065]], "relaxed_in": "r²SCAN", "starting_structure": "a measured one from the Crystallography Open Database"}, "ground_state": {"method": "r²SCAN", "program": "our DFT code", "energy_above_hull_meV_per_atom": 1, "magnetic_order": "none"}, "notes_on_the_results": {"notes": ["The defect's levels aren't settled, since at a charge of +2 a run didn't finish or didn't settle.", "The study goes on without counting those runs of the defect, so none of the numbers below is settled. As the Fermi level rises through the gap, the defect's charge goes from +2 to +1, then 0. (+2/+1) lies 0.09 eV above the valence-band top and 1.41 eV below the conduction-band bottom. (+1/0) lies 0.13 eV above the valence-band top and 1.37 eV below the conduction-band bottom: its hole traps itself on a single Cu (one with 4 S neighbours). That comes from the closed shell's own orbital, counted from the band edge, which avoids the self-interaction that spreads such a carrier. This level moves with that edge, so HSE06's shift is no part of its depth. In our tests a carrier that spreads this far over its neighbours came out 0.2 to 0.3 eV too deep in a cell of the usual size. This study doesn't try the perfect crystal, which may trap a hole as deeply by itself.", "At a charge of 0, it has 3 S at 2.28 to 2.32 Å and 1 Cu at 3.60 Å, where K had 7 S at 3.23 to 3.42 Å and 3 Cu at 3.61 to 3.90 Å (of which 2 Cu are now 4.23 to 5.36 Å away and 4 S are now 4.03 to 5.26 Å away), and lies 1.9 Å off the site. At a charge of +2, it has 5 S at 2.34 to 3.38 Å, where K had 7 S at 3.23 to 3.42 Å and 3 Cu at 3.61 to 3.90 Å (of which 3 Cu are now 4.20 to 4.42 Å away and 2 S are now 4.62 to 4.81 Å away), and lies 1.8 Å off the site, and one S atom has moved 1.7 Å towards the defect's site, and two S have formed a bond of 2.12 Å. At a charge of +1 the defect has the trapped hole. 34% of its orbital is on one Cu, with 25% in all on two more Cu and 8% on one S nearby. The first Cu's 4 bonds to S, of 2.28 to 2.65 Å, shorten by between 0.01 and 0.08 Å.", "Formation energy, not settled: 0.78 eV with the Fermi level in mid-gap (0.56 eV at the valence-band top and 0.78 eV at the conduction-band bottom), under the conditions of growth that favour the defect most, with chemical potentials, counted from the elements at 0 K, of 0.00 eV for Cu and −2.29 eV for K, in equilibrium with solid BiCuS₂ from the Materials Project and solid KBiS₂ from the Materials Project.", "At a charge of +2 at least one starting structure didn't settle, or rearranged the whole cell, and is left out. Where Cu has a partly filled d or f shell, its levels are less sure, since r²SCAN misplaces such a shell. That near the valence-band top, and at so high a charge, (+2/+1) may not lie in the gap at all, given the error of the correction for the cell's size.", "These further numbers aren't settled. A state at a charge of +4 isn't counted, since this method can't put a further, loosely held hole on the same footing as the trapped first one. If it is counted, then by r²SCAN's own states, at +4, +3, +2, +1, 0, −1 and −2, without the trapped one, (+4/0) lies 0.26 eV above the valence-band top. The distortion that traps the hole costs 0.23 eV, so that its light would peak at 1.14 eV."], "on_the_method": {"known_error": "This sort of defect wasn't checked systematically, but donors' levels deeper than 0.1 eV were 0.4 eV from measured ones on average, and anion vacancies' 0.6 eV; formation energies were 0.5 eV off for Schottky and Frenkel pairs, nearly all in halides, and a like calculation of neutral oxygen vacancies was 0.8 eV off."}}, "run_times": {"this_property": ["Our DFT code, r²SCAN single point (16 atoms, 24 k-points): 19 s on 4 vCPUs (AMD EPYC).", "Our DFT code, HSE06 single point (16 atoms, 40 k-points): 87 s on 32 vCPUs (AMD EPYC).", "Our DFT code, r²SCAN single point with band energies (16 atoms, 54 k-points, bands at 4 k-points): 24 s on 4 vCPUs (AMD EPYC).", "Our DFT code, r²SCAN DFPT Γ-point phonons, permittivity and Born charges with their ground state (16 atoms, 80 k-points, 363-point k-mesh for the density and further k-points of its own for the field's response): 12 s on one H100 GPU.", "Our DFT code, r²SCAN DFPT Γ-point phonons with their ground state (16 atoms, 240 k-points): 2.5 min on 16 vCPUs (AMD EPYC).", "pydefect, finite-size charge corrections, 30 runs: 2 to 6 s each on 4 vCPUs (Intel Xeon), summing to 80 s.", "Its runs, timed or not, include those on the perfect crystal, and any on an element, but not those behind its hull of competing phases."]}}